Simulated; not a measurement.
{"formula": "ScHfN2", "space_group": "P4/mmm", "property": "electron–phonon coupling and superconductivity", "method": {"name": "Harmonic phonons and their coupling to the electrons by linear response in r²SCAN, without spin–orbit coupling, and then the isotropic Eliashberg equations, with an assumed μ* of 0.13, the conventional value (arXiv:cond-mat/9604124), which we take at the phonons' root mean square energy", "program": "dft", "known_error": "In our tests on 39 superconductors it gave 0.3 to 5.5 times the measured transition temperature, and typically 1.3 times, on 20 its λ was typically 1.5 times the value inferred from experiment, and a few metals that hardly superconduct, or don't, got transitions of up to 12 K."}, "notes": ["The mesh of phonons stands for a supercell 13 Å wide. The electrons' smearing of 0.4 eV, with which the phonons were calculated, can hide a weak charge-density wave. For the sums over the Fermi surface, the phonons and their coupling were interpolated onto a much denser mesh.", "Our own script gets the gap at 0 K, which is Δ and not 2Δ, from the isotropic transition by Mitrović's fit, the coherence length from that gap, and the penetration depth from λ and the plasma energy, as means over directions for a crystal without defects."], "caution": "Some of these results are doubtful; see the notes after them.", "values": {"electron_phonon_coupling_lambda": 0.41, "lambda_by_the_element_that_moves": {"Sc": 0.09, "Hf": 0.13, "N": 0.19}, "three_lowest_branches_share_of_lambda_percent": 33, "most_strongly_coupled_share_of_the_zone_that_gives_half_of_lambda_percent": 38, "superconducting_temperature_K": 0.77, "superconducting_temperature_at_other_mu_star_K": {"0.10": 1.8, "0.16": 0.26}, "superconducting_temperature_anisotropic_K": 1.5, "superconducting_temperature_by_mcmillans_formula_K": 0.95, "superconducting_temperature_by_allen_and_dynes_formula_K": 0.96, "superconducting_gap_meV": 0.12, "gap_spread_percent": 130, "london_penetration_depth_nm": 34, "coherence_length_nm": 1300, "sommerfeld_coefficient_with_phonon_enhancement_mJ_per_K2_per_mol_of_formula_units": 2.7, "states_of_both_spins_at_fermi_level_per_eV_per_atom": 0.2, "plasma_energy_eV": 6.9, "root_mean_square_fermi_speed_1e6_m_per_s": 1.01, "coupling_weighted_logarithmic_mean_phonon_energy_meV": 37, "coupling_weighted_root_mean_square_phonon_energy_meV": 47, "lambda_times_mean_square_phonon_energy_meV2": 920, "phonon_energy_below_which_half_of_lambda_lies_meV": 39, "highest_phonon_energy_meV": 75}, "structure": {"cell": {"a": 3.187, "c": 4.494}, "sites": [["Sc", "1a", 0, 0, 0], ["Hf", "1d", 0.5, 0.5, 0.5], ["N", "1b", 0, 0, 0.5], ["N", "1c", 0.5, 0.5, 0]], "relaxed_in": "r²SCAN", "starting_structure": "a calculated one from the Open Quantum Materials Database"}, "ground_state": {"method": "r²SCAN", "program": "dft", "energy_above_hull_meV_per_atom": 0, "magnetic_order": "none"}, "notes_on_the_results": {"notes": ["The anisotropic transition temperature is from equations that let the gap vary over the Fermi surface, and follow the density of states away from the Fermi level. At a quarter of that temperature, the middle 90% of the states at the Fermi level have gaps of 0.08 to 0.28 meV, a spread of 133% of their mean. Those gaps fall into two groups, with about 75% of the states near 0.11 and the rest near 0.26 meV.", "The isotropic gap and coherence length may be far off in a crystal with two groups of gaps.", "With an eighth of the points on the mesh for the Fermi surface, λ comes out 1% lower, and the transition within 0.1 K. The full mesh's density of states is within 3% of the converged one. The phonons' own mesh wasn't refined."]}, "run_times": {"this_property": ["r²SCAN single point (4 atoms, 245 k-points): 2 s on 4 vCPUs (Intel Xeon 6975P-C).", "r²SCAN relaxation, 2 runs (4 atoms, 4 steps): 8 s (768 k-points) and 10 s (4,500 k-points) on 4 vCPUs.", "r²SCAN DFPT electron–phonon coupling with its ground state, Boltzmann resistivity and Eliashberg equations (4 atoms, 864 k-points, 32-point q-mesh, 16,384-point fine k- and q-mesh): 29 min on 16 vCPUs (AMD EPYC).", "Together these used 7.9 vCPU-hours."]}}